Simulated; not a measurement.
{"formula": "Ba2MgUO6", "space_group": "Fm-3m", "property": "relaxed structure and formation energy", "method": {"name": "r²SCAN", "program": "dft", "known_error": "On compounds of Pa to Cm in our tests, with or without rVV10, it missed over 50 measured formation enthalpies by 0.07 to 0.08 eV per atom and 147 volumes by 2.2% on average."}, "notes": ["A learned potential took the relaxation's first steps, and DFT finished it. No distortion of lower symmetry was looked for, except any that an order of spins or orbitals brings, so the crystal may be unstable against one.", "The values with spin–orbit coupling rest on a further run, with no atom moved. All the others leave it out. With Pa to Cm we haven't tested the coupling's effect on the formation energy against measurement, and it can differ much between functionals and between programs.", "The hull is built from a list of measured and predicted phases of these elements, in the same method. Most of those were relaxed by a learned potential and then loosely by DFT, which in a few left the potential's cell as it was.", "In our tests the cohesive energies of Th to Cm missed by up to 1 eV per atom.", "The formation energy is relative to bcc Ba, hcp Mg, α-U and O₂ molecules.", "Our list of phases has no other structure of this formula, so none was compared.", "Uranium has no stable isotope, so this crystal is radioactive.", "Where empty 5f levels set the gap, that in r²SCAN can be far narrower than a hybrid functional's, and we haven't tested it against measurement.", "With spin–orbit coupling a gap in r²SCAN is usually too narrow, so it needn't be nearer the real one than the gap without."], "values": {"formation_energy_eV_per_atom": -3.311, "energy_above_hull_meV_per_atom": 0, "cohesive_energy_eV_per_atom": 6.14, "band_gap_eV": 2.31, "gap_is_direct": false, "least_direct_gap_eV": 2.32, "density_g_per_cm3": 7.12, "volume_Å3_per_atom": 14.77, "magnetic_order": "none", "formation_energy_with_spin_orbit_eV_per_atom": -3.339, "band_gap_with_spin_orbit_eV": 2.01, "least_direct_gap_with_spin_orbit_eV": 2.01, "dimensions_of_bonding": 3, "is_polar": false, "nearest_neighbours_Å": {"U–O": 2.08, "Mg–O": 2.11, "Ba–O": 2.97}, "neighbours": {"Ba": "12 O at 2.97 Å [BaO₁₂ cuboctahedron]", "Mg": "6 O at 2.11 Å [MgO₆ octahedron]", "U": "6 O at 2.08 Å [UO₆ octahedron]", "O": "1 U at 2.08 Å, 1 Mg at 2.11 Å and 4 Ba at 2.97 Å"}, "shortest_distances_of_other_pairs_Å": {"Ba–Mg": 3.63, "Ba–U": 3.63}, "lowest_mixture_of_other_formulas": [{"formula": "Ba2UO5", "space_group": "C2/c", "share_of_atoms": 0.8, "formation_energy_eV_per_atom": -3.374, "structure_is_from": "Alexandria"}, {"formula": "MgO", "space_group": "Fm-3m", "share_of_atoms": 0.2, "formation_energy_eV_per_atom": -2.973, "structure_is_from": "the Materials Project"}], "energy_above_that_mixture_meV_per_atom": -18}, "measured": ["Measured at an unlisted temperature: a = 8.379 Å (Padel et al., Revue de Chimie Minerale 9, 337, 1972; COD 1001132). The relaxed volume is 0.4% larger. Only the cell is compared, since that entry's coordinates are uncertain.", "The measured highest Raman-active phonon that isn't an LO mode is 753 cm⁻¹, by Raman scattering (Liegeois-Duyckaerts and Tarte, Spectrochimica Acta Part A, 1974).", "Measured: formation enthalpy -3245.9 kJ/mol (298.15 K).", "Measured: formation enthalpy -3245.9 kJ/mol (perovskite type, 298.15 K, solution calorimetry)."], "structure": {"cell": {"a": 8.391}, "sites": [["Ba", "8c", 0.25, 0.25, 0.25], ["Mg", "4a", 0, 0, 0], ["U", "4b", 0.5, 0.5, 0.5], ["O", "24e", 0.2518, 0, 0]], "relaxed_in": "r²SCAN", "before_relaxation": {"source": "a calculated one from the Materials Project", "space_group": "Fm-3m", "cell": {"a": 8.478}, "sites": [["Ba", "8c", 0.25, 0.25, 0.25], ["Mg", "4a", 0, 0, 0], ["U", "4b", 0.5, 0.5, 0.5], ["O", "24e", 0.2527, 0, 0]]}}, "notes_on_the_results": {"notes": ["Through its 12 O, Ba shares faces with 6 Ba, 4 Mg and 4 U, and corners with 12 Ba. Through its 6 O, Mg shares faces with 8 Ba, and corners with 6 U. Through its 6 O, U shares faces with 8 Ba, and corners with 6 Mg.", "The relaxed crystal is itself among the listed phases, one from the Materials Project, and the Materials Project or the COD lists a sample in its space group.", "No moments survive from a start with parallel spins.", "The band gap is indirect, from a point near k = (0.65, 0.65, 0) to L. The least direct gap lies at a point near k = (0.65, 0.65, 0). Here k is in the reciprocal axes of the conventional cell."]}, "run_times": {"relaxation_and_ground_state": ["r²SCAN single point, 3 runs (10 atoms): from 3 s (4×4×4 k-mesh) to 10 s (4×4×4 k-mesh, spin-polarised) on 4 vCPUs (AMD EPYC), summing to 18 s.", "r²SCAN relaxation (10 atoms, 4×4×4 k-mesh, 5 steps): 12 s on 4 vCPUs (AMD EPYC).", "r²SCAN single point with band energies, 3 runs (10 atoms, 4×4×4 k-mesh): from 4 s (bands at 34 k-points) to 5 s (bands at 27 k-points) on 4 vCPUs (AMD EPYC), summing to 13 s.", "r²SCAN+SOC single point with band energies (10 atoms, 4×4×4 k-mesh, bands at 9 k-points): 17 s on 4 vCPUs (AMD EPYC).", "r²SCAN+SOC single point with band energies (10 atoms, 4×4×4 k-mesh, with a search for the band edges over many further k-points): 43 s on 16 vCPUs (AMD EPYC).", "Together these used 15 vCPU-minutes."]}}